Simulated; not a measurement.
{"formula": "K3PmSb2Te6", "space_group": "C2/m", "property": "refractive index and optical absorption", "method": {"name": "r²SCAN+rVV10 by independent particles, moved to HSE06's gap, without excitons, local fields, phonons or spin–orbit coupling", "program": "our DFT code", "known_error": "We have no test with 4f electrons held in the core, and in our tests on 54 other crystals with direct gaps over 1.2 eV, it missed the refractive index measured below the gap by 3% on average."}, "notes": ["The 4f electrons of Pm are held in the core, so every transition from or to them is missing, and the real crystal can absorb light below these onsets.", "The onsets share the error of HSE06's gap. In our tests on six semiconductors with 4f electrons in the core, HSE06's gap was narrower than the measured one, mostly an edge of absorption, by 0.35 eV on average and by up to 0.6.", "Coordinates of k are in the reciprocal axes of the conventional cell.", "The remaining notes are on the crystal's structure and ground state.", "Pm is calculated as trivalent, with its 4f electrons held in the core, so their moment and levels are left out. Its PAW file is pslibrary's, regenerated with an added f projector that was set by agreement with VASP.", "The gap in r²SCAN+rVV10 is typically 20 to 30% too narrow, by our tests.", "With spin–orbit coupling a gap in r²SCAN+rVV10 is usually too narrow, so it needn't be nearer the real one than the gap without.", "The ground state's values with spin–orbit coupling are our DFT code's without it, plus the changes that VASP finds in r²SCAN, since our DFT code can't add it with our PAW files that hold 4f electrons in the core."], "caution": "Some of these results are doubtful; see the notes after them.", "structure": {"cell": {"a": 7.799, "b": 13.509, "c": 8.523, "beta": 107.78}, "sites": [["K", "2a", 0, 0, 0], ["K", "4g", 0, 0.3348, 0], ["Pm", "2d", 0, 0.5, 0.5], ["Sb", "4h", 0, 0.167, 0.5], ["Te", "4i", 0.2298, 0, 0.7108], ["Te", "8j", 0.2408, 0.3297, 0.7112]], "relaxed_in": "r²SCAN+rVV10", "starting_structure": "a calculated one from the Alexandria database"}, "values": {"refractive_index_at_long_wavelengths": 3.17, "electronic_permittivity": 10.0, "refractive_index_at_589_nm": 4.89, "refractive_index_at_589_nm_by_polarisation": {"perpendicular to the ab plane": 3.42, "along b": 5.4, "along a": 5.55}, "birefringence_at_long_wavelengths": 0.453, "birefringence_at_589_nm": 2.131, "abbe_number": null, "onset_of_direct_absorption_at_1_per_μm_eV": 2.13, "onset_above_band_gap_eV": 0.16, "onset_of_direct_absorption_at_10_per_μm_eV": 2.15, "direct_absorption_at_589_nm_per_μm": 0, "efficiency_of_an_ideal_solar_cell_0.5_μm_thick_by_direct_absorption_percent": 18.2}, "ground_state": {"method": "r²SCAN+rVV10", "program": "our DFT code", "energy_above_hull_meV_per_atom": 6, "magnetic_order_without_4f_moments": "none"}, "notes_on_the_results": {"notes": ["Every transition is moved up by 0.27 eV, which makes the least direct gap 2.13 eV, as in HSE06. The band gap in HSE06 is 1.97 eV, and without phonons nothing is absorbed between the two.", "The transition across r²SCAN+rVV10's least direct gap, at the zone-boundary point k = (0, 1, 0.5), is allowed: its Kane energy 2|p|²/m is 5.02 eV, as a mean over polarisations.", "The polarisations' onsets lie close together: their spread, from where one reaches 1 per μm to where all do, is 0.05 eV.", "Up to 9 eV, the mean ε₂, smoothed by 0.1 eV, has peaks of 15 at 2.3 eV, 19 at 3.3 eV and 7.1 at 5.6 eV.", "The mean index doesn't rise from 656 nm to 486, where it is 4.01 and 3.87, so it has no Abbe number.", "Sunlight (AM1.5G) offers 15.4 mA/cm² above the band gap of 1.97 eV, of which a film 500 nm thick on a mirror, with no reflection at its front, absorbs 11.9 by direct transitions. With only the radiative loss of a perfect absorber with that gap, a film's efficiency would be 18.2%.", "Spin–orbit coupling, which is left out, narrows the least direct gap by an estimated 0.12 eV, and may move the onsets by as much. The absorption at 589 nm could then be much stronger.", "The remaining notes are on the crystal's structure and ground state.", "The ground state's band edges weren't searched for again with spin–orbit coupling, so its gap with that may be too wide."]}, "run_times": {"this_property": ["Our DFT code, HSE06 single point with band energies (12 atoms, 3×3×3 k-mesh, bands at 8 k-points): 4.1 min on 16 vCPUs (Intel Xeon).", "Our DFT code, r²SCAN+rVV10 single point with independent-particle optics (12 atoms, 36 k-points, 160 bands, k·p interpolation between the k-points): 1.8 min on 4 vCPUs (Intel Xeon).", "Our DFT code, r²SCAN+rVV10 single point with independent-particle optics (12 atoms, 36 k-points, 1 k-point for the optics, 30 empty bands): 53 s on 4 vCPUs (Intel Xeon).", "Together these used 76 vCPU-minutes."]}}